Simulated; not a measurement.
{"formula": "ZrNiH3", "space_group": "Cmcm", "property": "Bader charges", "method": {"name": "r²SCAN, with Bader's analysis of the density", "program": "our DFT code", "known_error": "In our tests on over 100 crystals, our DFT code's and VASP's mean charges of an element differed by 0.01 e in the median, and by about 0.3 e at most, in perchlorates, where our DFT code's match a calculation with all the electrons."}, "notes": ["Sites are numbered by element in the order of the structure's list, and are given only where an element's atoms differ by 0.05 e or more.", "A Bader charge is not an oxidation state: in a salt it's usually smaller, and in an alloy it also counts how the atoms share the space.", "Our own script averages the atoms' charges, and gives any maximum of the density on a bond between two like atoms of a non-metal or metalloid to those atoms.", "Electrons between the atoms, as in an electride, count as an atom's unless the density has a maximum there."], "values": {"mean_charges_e": {"Zr": 1.84, "Ni": -0.29, "H": -0.52}, "charges_of_unlike_sites_e": {"H1": -0.45, "H2": -0.55}, "mean_basin_volumes_Å3": {"Zr": 12.4, "Ni": 12.2, "H": 4.9}}, "structure": {"cell": {"a": 3.503, "b": 10.458, "c": 4.3}, "sites": [["Zr", "4c", 0, 0.1386, 0.25], ["Ni", "4c", 0, 0.4306, 0.25], ["H", "4c", 0, 0.9308, 0.25], ["H", "8f", 0, 0.3133, 0.501]], "relaxed_in": "r²SCAN", "starting_structure": "a calculated one from the Materials Project"}, "ground_state": {"method": "r²SCAN", "program": "our DFT code", "energy_above_hull_meV_per_atom": 0, "magnetic_order": "none"}, "run_times": {"this_property": ["Our DFT code, r²SCAN single point with Bader charges (10 atoms, 1,152 k-points): 19 s on 4 vCPUs (AMD EPYC)."]}}